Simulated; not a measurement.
{"formula": "CoInTiTe3", "space_group": "P2_1/m", "property": "band gap", "method": {"name": "HSE06, without phonons or spin–orbit coupling, but for the values that name the coupling", "program": "dft", "known_error": "In our tests on 44 magnetic insulators of 3d metals, HSE06 missed the measured gap, mostly an edge of absorption, by 0.7 eV on average, and was usually too wide."}, "notes": ["Whether the gap is direct is judged in the zone of the magnetic cell, which is twice as large as the crystal's primitive cell and folds its bands.", "HSE06 can open a false gap in a magnetic chalcogenide, pnictide or intermetallic compound of V, Cr, Fe, Co or Ni that is really a metal, or make a real gap far too wide: in one of our tests three times the measured one.", "That is with the moments along c, and is only an estimate, since a magnet's band edges may be other states in the two methods.", "The remaining notes are on the crystal's structure and ground state.", "A non-collinear magnetic order, of which none was calculated, may be lower.", "r²SCAN's large moments can open a gap in a chalcogenide or pnictide of Fe, Co or Ni that is really a metal, as FeSe is, though a real gap may also be over twice as wide.", "r²SCAN+rVV10 can choose the wrong magnetic order, or give one to a crystal that really has none.", "r²SCAN puts the magnetic metals Cr, Fe and Co too low in energy beside many of their compounds, so this crystal's energy above the hull may be too high."], "caution": "The crystal's structure or ground state is in some doubt; see the notes after the results.", "values": {"band_gap_eV": 0.28, "gap_type": "indirect", "least_direct_gap_eV": 0.39, "band_gap_with_spin_orbit_eV": 0.26}, "structure": {"cell": {"a": 8.399, "b": 3.873, "c": 10.568, "beta": 114.22}, "sites": [["Co", "2e", 0.0244, 0.25, 0.1028], ["In", "2e", 0.4845, 0.25, 0.7814], ["Ti", "2e", 0.9637, 0.25, 0.6809], ["Te", "2e", 0.2002, 0.25, 0.9466], ["Te", "2e", 0.2804, 0.25, 0.3437], ["Te", "2e", 0.8305, 0.25, 0.3822]], "relaxed_in": "r²SCAN+rVV10", "starting_structure": "a calculated one from the Alexandria database"}, "ground_state": {"method": "r²SCAN+rVV10", "program": "dft", "energy_above_hull_meV_per_atom": 122, "band_gap_eV": 0.13, "band_gap_with_spin_orbit_eV": 0.11, "magnetic_order": "antiferromagnetic"}, "notes_on_the_results": {"notes": ["The gap with spin–orbit coupling is HSE06's, less the 0.02 eV that the coupling takes from the gap in r²SCAN+rVV10 on this structure.", "The coupling changes the ground state's gap by at most a third, and on average narrows its direct gaps by under a third of the least one, so the bands are taken not to be inverted by it.", "The remaining notes are on the crystal's structure and ground state.", "In its magnetic order, a distortion strains the crystal by up to 0.2% and shifts atoms by up to 0.01 Å, which is averaged out in the structure that is given.", "The ground state's band edges weren't searched for again with spin–orbit coupling, so its gap with that may be too wide."]}, "run_times": {"this_property": ["HSE06 single point with band energies, 5 runs (24 atoms, 18 k-points, spin-polarised): from 2.8 min to 7.7 min (both of those: bands at 9 k-points) on 32 vCPUs (Intel Xeon), summing to 22 min.", "PBEsol+U single point, 2 runs (24 atoms, 8 k-points, spin-polarised): 51 to 52 s each on 4 vCPUs (Intel Xeon).", "PBEsol+U search for the lowest filling of the orbitals (24 atoms, 8 k-points, spin-polarised, light settings): 3.8 min on 16 vCPUs (AMD EPYC).", "Together these used 13 vCPU-hours."]}}